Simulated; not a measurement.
{"formula": "Cr3Mn5", "space_group": "Cmmm", "property": "plasma frequency and Fermi velocity", "method": {"name": "r²SCAN", "program": "The DFT code and BoltzTraP2 26.3.1", "known_error": "In our tests on 28 metals, its plasma frequencies missed the measured ones by 13% in the median and were mostly too high, most of all in the magnets Fe and FeSn, at 1.7 and 2.6 times the measured."}, "notes": ["BoltzTraP2 interpolated the bands from 5888 irreducible k-points. The sums over the Fermi surface are at 300 K, without spin–orbit coupling. The plasma frequency is Drude's, unscreened. All electrons are taken to have one mean free path λ, which isn't calculated. Correlations that make electrons heavier are left out.", "These are the figures of the magnetic order that is given, and can change much with that order.", "The remaining notes are on the crystal's structure and ground state.", "r²SCAN puts the magnetic metals Cr, Fe and Co too low in energy beside many of their compounds, so one that has been made can seem unstable, most of all where that element is among its competing phases.", "r²SCAN can give a metal moments that are too large, or that the real one lacks, and can choose the wrong order.", "r²SCAN's large moments on Cr or Mn made several metals' volumes over 5% too large in our tests."], "caution": "The crystal's structure or ground state is in some doubt; see the notes after the results.", "values": {"plasma_frequency_eV": 4.6, "rms_fermi_velocity_1e5_m_per_s": 4.79, "resistivity_times_mean_free_path_1e-16_ohm_m2": 12.5, "lowest_plasma_frequency_eV": 4.49, "highest_plasma_frequency_eV": 4.72, "resistivity_times_mean_free_path_along_best_axis_1e-16_ohm_m2": 12.3, "resistivity_times_mean_free_path_along_worst_axis_1e-16_ohm_m2": 12.9, "spin_polarisation_of_current_percent": 82}, "structure": {"cell": {"a": 6.038, "b": 8.736, "c": 4.364}, "sites": [["Cr", "2a", 0, 0, 0], ["Cr", "4j", 0, 0.2471, 0.5], ["Mn", "2b", 0.5, 0, 0], ["Mn", "4e", 0.25, 0.25, 0], ["Mn", "4h", 0.2511, 0, 0.5]], "relaxed_in": "r²SCAN", "starting_structure": "a calculated one from the Alexandria database"}, "ground_state": {"method": "r²SCAN", "program": "dft", "energy_above_hull_meV_per_atom": 17, "magnetic_order": "ferrimagnetic", "kind_of_order_is_decided_in_this_method": false}, "notes_on_the_results": {"notes": ["The plasma frequency is 4.72 eV along a, 4.60 along c and 4.49 along b, with a root mean square of 4.60.", "The resistivity times λ is 12.3 × 10⁻¹⁶ Ω m² along c, 12.4 along a and 12.9 along b, with a harmonic mean of 12.5.", "The mean plasma frequency is 4.39 eV for the majority spin and 1.38 eV for the minority spin, which add in squares. In these sums the two spins have 0.31 and 0.20 states per eV and atom, with root-mean-square velocities of 5.84 and 2.31 × 10⁵ m/s. With one relaxation time, the current's spin polarisation is 82%, in favour of the majority spin.", "The remaining notes are on the crystal's structure and ground state.", "The magnetic order is undecided, since the lowest states are too close to rank with confidence."]}, "run_times": {"this_property": ["r²SCAN single point with band energies, 21 runs (8 atoms, 768 k-points, spin-polarised): from 13 s (bands at 530 k-points) to 1.9 min (bands at 320 k-points) on 16 vCPUs, summing to 12 min.", "BoltzTraP2, band interpolation and Boltzmann transport, 4 runs (8 atoms, 14 bands): from 12 s (768 irreducible k-points) to 45 s (2,120 irreducible k-points) on 4 vCPUs (AMD EPYC), summing to 87 s.", "BoltzTraP2, band interpolation and Boltzmann transport (8 atoms, 14 bands, 5,888 irreducible k-points): 2.0 min on 32 vCPUs (AMD EPYC).", "Together these used 4.3 vCPU-hours."]}}